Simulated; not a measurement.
{"what": "The passage of one He atom from the gas through graphene with a divacancy whose 4 rim atoms are replaced by O.", "series": ["Gases through graphene with a divacancy whose 4 rim atoms are replaced by O (the gas changes)", "He through openings in graphene (the opening changes)"], "method": "Plane-wave PAW DFT in VASP 6.6.1, with Gaussian smearing of 0.05 eV, and a correction of the energy for the cell's dipole. Structures, and every value that names no other method, are from r²SCAN+rVV10 on a shifted 2×2 k-mesh, at its own lattice constant. Structures, paths and vibrations are on quicker settings (450 eV, coarser grids and softer datasets), and the values under energies are single points at 500 eV. At each minimum and top the next lower total moment was tried too. So was the next higher, if the free guest and the empty sheet have that much, if moments were opposed, or if the gap for turning a spin was under 1.2 eV. Where a low-lying state had two or more unpaired electrons on separate atoms, one start with those opposed was tried as well. The values of HSE06+D3(BJ), rev-vdW-DF2, RPBE+D3(0) are single points at those structures, from r²SCAN+rVV10's lowest spin state and any of another total within 0.4 eV, and not their own minima or saddles. HSE06's coarse exchange grid moves a helium atom's energy with its place, so each of its values counts from the lone atom at that same place. D3 is added by the library dftd3, with no three-body term. Each value under energies includes the change that r²SCAN+rVV10 gave on a shifted 4×4 k-mesh. The periodic cell is neutral, with one guest, and the sheet free-standing, with no substrate or field. Spin is collinear, with no spin–orbit coupling. Energies are static, with no zero-point or thermal terms, except where they say so.", "search": "The learned potential PET-MAD-S 1.6 proposed the structures. It relaxed the gas from 36 random places and turns within the sheet, each at a fixed height and within 2.1 Å of the defect's middle, and from ten above it. From 1 of the lowest of those in which the gas and the sheet stayed whole, it pulled the gas out to both sides, which gave 1 whole way through. r²SCAN+rVV10 followed the lowest from end to end, by our own optimiser: each image was relaxed across the path, with a spring to its proposed place, and the saddles of any highest humps were then converged with no spring. A saddle's order was tested only in the gas's own vibrations. Minima were relaxed in r²SCAN+rVV10 with every atom free and the cell fixed. No way was tried on which the gas comes out in pieces or changes atoms with the sheet, and reactions weren't searched for, so a lower route or minimum may exist.", "lab_check": "This kind missed four of its five marks against measurements, in r²SCAN+rVV10, one of them only for want of two rates. The barriers out of bilayer silica's cage for Ar, Kr and Xe are 1% under, 11% over and 22% over those that we infer from release temperatures on Ru (Zhong et al., Adv. Funct. Mater. 29, 1806583), so their rise from Ar to Xe is 57% too steep. Ten wells on graphene are 19% deeper in all than values scaled from graphite's, and neon's twice as deep. Three wells' heights are within 4%. Of twelve measured limits on rates through perfect sheets, ten are met, and for two we have no rate. We found no measured barrier for a known vacancy, boundary or hole, so those are unchecked.", "known_errors": "The search can miss a lower path or minimum. Eight random cases were searched again, harder and from another seed: seven gave the same within 2 meV, and one a top 16% higher. In cells 1.8 times as large, three cases on graphene and h-BN had tops and wells within 7%. The other functionals are at the main one's lattice constant, so part of their spread is strain. In graphene and h-BN, RPBE gains about 0.8 eV for each Å by which the sheet's bonds lengthen in all, which can be most of a low barrier, and rev-vdW-DF2 a third of that. On the chalcogenides that turns the relaxations' noise into up to 0.01 eV, or all of helium's well. ", "definitions": "Energies count from the free, relaxed gas and the empty sheet, unless they say otherwise. The path runs from above the sheet to below it. A height is that of the gas's centre of mass over the sheet's middle plane, as that lies about the opening. A well is a minimum in which the gas is whole, and none of its atoms lies within 1.2 times their covalent radii's sum of one of the sheet's. A minimum that fails that test counts as bonded, but for a noble gas's. The energy that is simply called the well's is that of the lowest before the path's first hump, or where the faces are alike, of any deeper one after its last, whose mirror image would come first. One within the opening is any between the first and last humps, and can lie outside the sheet. The contacts are the shortest, and the tightest for the atoms' covalent radii, and needn't be whole shells. An element's widening is the mean move, away from the gas and within the sheet's plane, of its atom that is nearest to the gas and any up to 0.3 Å further.", "empty_sheet": {"cell": "C66O4", "lattice_constant_A": 2.456, "faces_are_alike": true, "widest_straight_channel_radius_to_the_nuclei_A": 1.9, "buckling_A": 0.0, "cell_moment_muB": 0, "about": "It was relaxed from the lowest form that an earlier search, in our DFT code, had found from starts near the plain cut. One whose atoms have hopped to other sites could be lower.", "largest_move_as_the_opening_relaxed_A": 0.1}, "free_gas": {"moment_muB": 0}, "energies": {"top_over_the_free_gas_eV": {"r²SCAN+rVV10": 1.29, "HSE06+D3(BJ)": 1.25, "rev-vdW-DF2": 1.39, "RPBE+D3(0)": 1.53}, "well_over_the_free_gas_eV": {"r²SCAN+rVV10": -0.02, "HSE06+D3(BJ)": -0.023, "rev-vdW-DF2": -0.028, "RPBE+D3(0)": -0.033}, "top_over_the_well_eV": {"r²SCAN+rVV10": 1.31, "HSE06+D3(BJ)": 1.27, "rev-vdW-DF2": 1.42, "RPBE+D3(0)": 1.56}}, "agreement": {"top_over_the_free_gas": "The 4 functionals span 0.28 eV (22% of r²SCAN+rVV10's value), and agree on the sign.", "well_over_the_free_gas": "The 4 functionals span 0.013 eV (65% of r²SCAN+rVV10's value), and agree on the sign."}, "the_gas's_vibrations_per_cm": {"about": "Harmonic, with the sheet held still, and negative where imaginary. Those under about 100 are within the noise.", "at_the_top": [726, 856], "along_the_path": -432}, "what_zero_point_energy_would_add_to_the_top_eV": 0.098, "rates": {"about": "Passages a second through one opening, from the gas at 1 bar, by harmonic transition-state theory with no tunnelling: the prefactor times exp(−top/kT). The prefactor has the ideal gas's free energy, and its vibrations and zero-point energy, free and at the top, with the sheet held still and soft or imaginary modes taken as at least 50 cm⁻¹. It counts one saddle, however many alike there are, and assumes that the opening is empty, so it's rough, by a factor of ten or more. A method whose rate would exceed that at which the gas arrives at the channel is left out.", "at_25_C": {"the_gas's_entropy_J_per_mol_K": 126, "log10_of_arrivals_per_s": 8.9, "log10_of_the_prefactor_per_s": 5.7, "log10_of_the_rate_per_s": {"r²SCAN+rVV10": -16.2, "HSE06+D3(BJ)": -15.5, "rev-vdW-DF2": -17.8, "RPBE+D3(0)": -20.2}, "spread_in_decades": 4.7}, "at_400_C": {"the_gas's_entropy_J_per_mol_K": 143, "log10_of_arrivals_per_s": 8.8, "log10_of_the_prefactor_per_s": 6.2, "log10_of_the_rate_per_s": {"r²SCAN+rVV10": -3.5, "HSE06+D3(BJ)": -3.2, "rev-vdW-DF2": -4.2, "RPBE+D3(0)": -5.3}, "spread_in_decades": 2.1}}, "well_before_the_top": {"height_A": 2.47, "from_the_axis_A": 0.04, "closest_contacts_A": ["He to O 3.10", "He to O 3.11", "He to O 3.13", "He to O 3.13", "He to C 3.54", "He to C 3.54"], "bader_charge_e": 0.0, "largest_move_of_a_sheet_atom_A": 0.0, "cell_moment_muB": 0}, "top_of_the_path": {"height_A": 0.0, "from_the_axis_A": 0.0, "closest_contacts_A": ["He to O 1.96", "He to O 1.95", "He to O 1.96", "He to O 1.95"], "bader_charge_e": -0.02, "widening_A": {"O": 0.06}, "largest_move_of_a_sheet_atom_A": 0.06, "cell_moment_muB": 0, "energy_of_deforming_the_sheet_alone_eV": 0.12}, "path": {"about": "In r²SCAN+rVV10 on the quicker settings and the coarser mesh, with the smearing's entropy. Here energies count from the first image, in which the gas is already near the sheet, at about -0.01 eV from the free gas. The images include the saddles that were climbed. The others are only roughly relaxed, on springs, and can lie a few per cent over those. Of two humps that mirror each other only one was climbed.", "images_height_A": [3.0, 2.45, 1.9, 1.36, 0.81, 0.0, -0.81, -1.36, -1.9, -2.45, -3.0], "images_eV": [0.0, -0.01, 0.02, 0.18, 0.62, 1.31, 0.62, 0.18, 0.02, -0.01, 0.0], "saddles": [{"height_A": 0.0, "eV": 1.31}]}, "structures": {"about": "Cartesian positions in Å, from r²SCAN+rVV10, of the guest and then of 24 of the sheet's atoms about its way.", "cell": [[14.737, 0.0, 0.0], [-7.368, 12.762, 0.0], [0.0, 0.0, 14.0]], "empty": ["C -1.78 2.49 0.00", "O -0.58 1.81 0.00", "C -1.82 3.89 0.00", "C 1.82 -3.89 0.00", "O 0.58 -1.81 0.00", "C 1.78 -2.49 0.00", "O 1.86 0.40 0.00", "C 3.05 -0.30 0.00", "C 0.63 2.49 0.00", "C 1.84 1.79 0.00", "C 0.63 3.90 0.00", "C 2.99 -1.72 0.00", "C 4.28 0.37 0.00", "C 3.07 2.50 0.00", "C -4.28 -0.37 0.00", "C -4.30 -1.79 0.00", "C -3.07 -2.50 0.00", "C -3.05 0.30 0.00", "O -1.86 -0.40 0.00", "C -2.99 1.72 0.00", "C -0.63 -3.90 0.00", "C 0.60 -4.62 0.00", "C -1.84 -1.79 0.00", "C -0.63 -2.49 0.00"], "well_before_the_top": ["He -0.02 -0.03 2.47", "C -1.78 2.49 0.00", "O -0.58 1.81 0.00", "C -1.82 3.89 0.00", "C 1.82 -3.89 0.00", "O 0.58 -1.81 0.00", "C 1.78 -2.49 0.00", "O 1.86 0.40 0.00", "C 3.05 -0.30 0.00", "C 0.63 2.49 0.00", "C 1.84 1.79 0.00", "C 0.63 3.90 0.00", "C 2.99 -1.72 0.00", "C 4.27 0.37 0.00", "C 3.07 2.50 0.00", "C -4.27 -0.37 0.00", "C -4.30 -1.79 0.00", "C -3.07 -2.50 0.00", "C -3.05 0.30 0.00", "O -1.86 -0.40 0.00", "C -2.99 1.72 0.00", "C -0.63 -3.90 0.00", "C 0.60 -4.62 0.00", "C -1.84 -1.79 0.00", "C -0.63 -2.49 0.00"], "top_of_the_path": ["He 0.00 0.00 0.00", "C -1.80 2.51 0.00", "O -0.60 1.86 0.01", "C -1.83 3.90 0.00", "C 1.83 -3.90 0.00", "O 0.60 -1.86 -0.01", "C 1.80 -2.51 0.00", "O 1.91 0.41 0.01", "C 3.08 -0.31 0.01", "C 0.63 2.49 0.01", "C 1.85 1.79 0.01", "C 0.63 3.91 0.00", "C 3.00 -1.73 0.00", "C 4.29 0.37 0.00", "C 3.07 2.50 0.00", "C -4.30 -0.36 0.00", "C -4.30 -1.79 0.00", "C -3.07 -2.50 0.00", "C -3.08 0.31 0.00", "O -1.91 -0.41 -0.01", "C -3.00 1.73 0.00", "C -0.63 -3.91 0.00", "C 0.60 -4.62 0.00", "C -1.85 -1.79 -0.01", "C -0.63 -2.49 -0.01"]}, "run_times": ["r²SCAN+rVV10 relaxations of the perfect sheet's unit in VASP, at eight lattice constants (2 atoms): 292 s on 8 vCPUs (AMD EPYC).", "r²SCAN+rVV10 relaxation in VASP, with any trials of other spin states, 5 runs (70 to 71 atoms): 820 to 1,446 s each on 16 vCPUs (AMD EPYC, Intel Xeon).", "a search for resting places and paths, by the learned potential PET-MAD-S 1.6 (71 atoms): 193 s on 8 vCPUs (AMD EPYC).", "r²SCAN+rVV10 relaxation of one image across its path, in VASP, 12 runs (71 atoms): 140 to 584 s each on 16 vCPUs (AMD EPYC, Intel Xeon).", "r²SCAN+rVV10 search for a saddle in VASP, with the guest's vibrations and any trials of other spin states there (71 atoms): 2,234 s on 16 vCPUs (AMD EPYC).", "single points in VASP, with any trials of other spin states, by r²SCAN+rVV10, rev-vdW-DF2, RPBE+D3(0), 3 runs (70 to 71 atoms): 3,358 to 7,266 s each on 16 vCPUs (AMD EPYC).", "single points in VASP, with any trials of other spin states, by r²SCAN+rVV10, HSE06+D3(BJ), 3 runs (70 to 71 atoms): 1,640 to 3,707 s each on 32 vCPUs (AMD EPYC).", "single points in VASP, with any trials of other spin states, by r²SCAN+rVV10, HSE06+D3(BJ), 3 runs (1 atoms): 85 to 105 s each on 8 vCPUs (AMD EPYC).", "single points in VASP, with any trials of other spin states, by r²SCAN+rVV10 (70 atoms): 3,146 s on 16 vCPUs (AMD EPYC).", "single points in VASP, with any trials of other spin states, by r²SCAN+rVV10, rev-vdW-DF2, RPBE+D3(0) (1 atoms): 152 s on 8 vCPUs (AMD EPYC).", "single points in VASP, with any trials of other spin states, by r²SCAN+rVV10 (1 atoms): 49 s on 8 vCPUs (AMD EPYC)."]}